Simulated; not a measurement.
{"formula": "BaWO4", "space_group": "P2_1/c", "property": "Bader charges", "method": {"name": "r²SCAN, with Bader's analysis of the density", "program": "our DFT code", "known_error": "In our tests on over 100 crystals, our DFT code's and VASP's mean charges of an element differed by 0.01 e in the median, and by about 0.3 e at most, in perchlorates, where our DFT code's match a calculation with all the electrons."}, "notes": ["Sites are numbered by element in the order of the structure's list, and are given only where an element's atoms differ by 0.05 e or more.", "A Bader charge is not an oxidation state: in a salt it's usually smaller, and in an alloy it also counts how the atoms share the space.", "Our own script averages the atoms' charges, and gives any maximum of the density on a bond between two like atoms of a non-metal or metalloid to those atoms.", "The values leave out spin–orbit coupling.", "The remaining notes are on the crystal's structure and ground state.", "A real form can lie above another if it is made at high pressure or temperature. DFT can also misrank two forms, as r²SCAN puts rutile above anatase, and hcp Co above bcc.", "In a wide-gap oxide of Ti, V, Nb, Ta, Mo or W, the gap in r²SCAN is typically 0 to 15% below the measured edge of absorption, by our tests."], "values": {"mean_charges_e": {"Ba": 1.67, "W": 3.06, "O": -1.18}, "charges_of_unlike_sites_e": {"O1": -1.27, "O2": -1.16, "O3": -1.18, "O4": -1.14, "O5": -1.21, "O6": -1.16, "O7": -1.08, "O8": -1.25}, "mean_basin_volumes_Å3": {"Ba": 23.6, "W": 9.2, "O": 14.1}}, "structure": {"cell": {"a": 7.513, "b": 7.168, "c": 14.758, "beta": 116.23}, "sites": [["Ba", "4e", -0.0002, 0.1539, 0.1574], ["Ba", "4e", 0.4969, 0.5633, 0.8536], ["W", "4e", 0.0112, 0.1563, 0.4186], ["W", "4e", 0.4269, 0.5546, 0.5838], ["O", "4e", 0.1237, 0.0736, 0.5746], ["O", "4e", 0.1437, 0.7515, 0.7056], ["O", "4e", 0.1606, 0.1358, 0.974], ["O", "4e", 0.1779, 0.0232, 0.3875], ["O", "4e", 0.2235, 0.7264, 0.5465], ["O", "4e", 0.3797, 0.0856, 0.1718], ["O", "4e", 0.374, 0.1885, 0.83], ["O", "4e", 0.4223, 0.635, 0.4464]], "relaxed_in": "r²SCAN", "starting_structure": "a calculated one from the Materials Project"}, "ground_state": {"method": "r²SCAN", "program": "our DFT code", "energy_above_hull_meV_per_atom": 35, "magnetic_order": "none"}, "notes_on_the_results": {"notes": ["The remaining notes are on the crystal's structure and ground state.", "The crystal lies 35 meV per atom above another structure of this formula, one from the Materials Project in space group I4_1/a."]}, "run_times": {"this_property": ["Our DFT code, r²SCAN single point with Bader charges (48 atoms, 60 k-points): 47 s on 16 vCPUs (AMD EPYC)."]}}